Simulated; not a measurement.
{"formula": "Ni", "space_group": "Fm-3m", "property": "surface energy and work function", "of": {"face": "(1 1 0)", "termination": "half a plane of Ni, with Ni at 1.23 Å beneath it as cut"}, "method": {"name": "r²SCAN on a slab", "program": "dft", "known_error": "In our r²SCAN tests on four faces of Fe and Ni, work functions were 0.25 to 1.0 eV too low, and Fe's mean surface energy matched measurement; other magnets' are untested."}, "notes": ["The slab was started in the crystal's magnetic order, and no other was tried at the face.", "The surface stress is rough: in our test on one face of a metal, it went from 0.8 to 1.9 N/m with the mesh and the thickness.", "The moments are sizes, for each element's outermost atoms, however deep those lie. Each is within a sphere whose radius is about 0.4 of its atom's shortest bond, so a change in that bond at the face changes the value by that alone.", "The cut leaves half of one plane on each side, and a face that ends in a whole plane can have very different values. The measurements needn't be of this ending.", "The cut breaks 70.2 Ni–Ni (2.46 Å) bonds per nm², for the two new faces together.", "The slab is bare and stoichiometric. A learned potential (PET-OMat) chose its cut and starting positions, from which r²SCAN relaxed it. A reconstruction may have been missed, and no other thickness was tried.", "The remaining notes are on the crystal's structure and ground state.", "r²SCAN can give a metal moments that are too large, or that the real one lacks, and can choose the wrong order."], "caution": "The crystal's structure or ground state is in some doubt; see the notes after the results.", "structure": {"cell": {"a": 3.478}, "sites": [["Ni", "4a", 0, 0, 0]], "relaxed_in": "r²SCAN", "starting_structure": "a calculated one from the Open Quantum Materials Database", "slab": {"atoms": 20, "thickness_A": 12.3, "surface_cell": {"a": 2.46, "b": 6.95, "gamma": 90.0}}}, "values": {"surface_energy_J_per_m2": 2.54, "work_function_eV": 4.45, "tensile_surface_stress_averaged_over_directions_N_per_m": 2.1, "outer_atoms_move_out_from_slab_middle_A": {"Ni": -0.15}, "moment_within_spheres_of_topmost_atoms_μB": {"Ni": 0.84}, "their_moment_within_spheres_in_the_crystal_μB": {"Ni": 0.81}}, "measured": ["The measured work function is 5.15 ± 0.1 eV, at room temperature, by photoelectric yield, on a polycrystalline film (Eastman, Physical Review B, 1970).", "The measured work function is 5.22 eV, of the clean (100) face, by photoelectric measurement, on a single crystal (Farnsworth and Madden, Journal of Applied Physics, 1961).", "The measured work function is 5.36 eV, on the (111) face, on a single crystal (quoted by Tran et al., arXiv:1902.07811, 2019).", "A measured value depends on the face, and on how clean and flat the surface was.", "Measured on Ni (Fm-3m): mean surface energy 1.82 J/m².", "Measured on Ni (Fm-3m): mean surface energy 2.28 J/m² (solid-vapor surface).", "Measured on Ni (Fm-3m): mean surface energy 2.28 J/m² (crystal-vapor).", "Measured: work function 5.04 eV (fcc, single crystal, (110) face, photoemission)."], "ground_state": {"method": "r²SCAN", "program": "dft", "energy_above_hull_meV_per_atom": 0, "magnetic_order": "ferromagnetic"}, "notes_on_the_results": {"notes": ["Another cut of this face gives 2.55 J/m².", "The remaining notes are on the crystal's structure and ground state.", "The crystal's relaxation began in space group Im-3m with 1 atom in the primitive cell, and didn't keep that symmetry.", "Only estimates put some other structures of this formula higher, so one may still be lower. They rest partly on a stored DFT result in the DFT code's r²SCAN, and partly on a structure that a learned potential relaxed, and DFT didn't."]}, "run_times": {"this_property": ["The learned potential PET-OMat, first guess at the structure, which DFT may not use (4 atoms): 7 s on 4 vCPUs (AMD EPYC).", "The learned potential PET-OMat, screening and relaxations of candidate slabs, 3 runs (at most 96 atoms): from 18 s (1 face) to 50 s (7 faces) on 16 vCPUs (AMD EPYC), summing to 99 s.", "r²SCAN relaxation in a fixed cell, 4 runs (spin-polarised, cell with vacuum): from 23 s (8 atoms, 225 k-points, 4 steps) to 86 s (20 atoms, 90 k-points, 9 steps) on 16 vCPUs (AMD EPYC), summing to 3.2 min.", "r²SCAN single point, 3 runs (spin-polarised, cell with vacuum): from 42 s (20 atoms, 176 k-points) to 94 s (24 atoms, 154 k-points) on 16 vCPUs (AMD EPYC), summing to 3.6 min.", "r²SCAN single point, 4 runs (spin-polarised): from 34 s (4 atoms, 4,840 k-points) to 83 s (4 atoms, 5,082 k-points) on 4 vCPUs (AMD EPYC), summing to 3.6 min.", "Together these used 2.5 vCPU-hours.", "These runs were for 4 cuts of its faces together."]}}